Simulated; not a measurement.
{"formula": "ZnInGaTeSe3", "space_group": "P1", "property": "surface energy and band edges", "of": {"face": "(0 0 1)", "terminations": ["half a plane of Te, with Ga at 1.24 Å beneath it as cut", "half a plane of Te, with Se at 0.10 Å beneath it as cut"]}, "method": {"name": "r²SCAN+rVV10 on a slab, with HSE06 for the band edges that are marked so", "program": "dft", "known_error": "In our tests on ten faces, ionisation energies were on average 0.4 eV off in HSE06 and 0.8 in r²SCAN, and up to 1.1 and 1.7 too low (MgO), and seven faces' affinities 0.3 and 0.4 eV off on average, and up to 0.9 and 1.2; the surface energy is untested."}, "notes": ["The band edges given are the crystal's own.", "The surface stress is rough: in our test on one face of a metal, it went from 0.8 to 1.9 N/m with the mesh and the thickness.", "The cut leaves half of one plane on each side, and a face that ends in a whole plane can have very different values.", "The cut breaks 3.0 Ga–Se (2.42 Å), 1.5 Ga–Te (2.61 Å), 1.5 In–Te (2.77 Å) and 1.5 Zn–Te (2.63 Å) bonds per nm², for the two new faces together.", "The slab's two sides differ, so its energy and stress are their means, and any pair of numbers is in the order of the terminations.", "The slab is bare and stoichiometric. A learned potential (PET-OMat) chose its cut and starting positions, from which r²SCAN+rVV10 relaxed it, with its middle held. A reconstruction may have been missed.", "The remaining notes are on the crystal's structure and ground state.", "The gap in r²SCAN+rVV10 is typically 20 to 30% too narrow, by our tests.", "With spin–orbit coupling a gap in r²SCAN+rVV10 is usually too narrow, so it needn't be nearer the real one than the gap without."], "caution": "Some of these results are doubtful; see the notes after them.", "structure": {"cell": {"a": 5.819, "b": 5.825, "c": 6.868, "alpha": 113.88, "beta": 113.79, "gamma": 91.3}, "sites": [["Zn", "1a", 0, 0, 0], ["In", "1a", 0.4861, 0.5177, 0.003], ["Ga", "1a", 0.2584, 0.7762, 0.5141], ["Te", "1a", 0.881, 0.3746, 0.2923], ["Se", "1a", 0.0983, 0.119, 0.7326], ["Se", "1a", 0.3785, 0.9175, 0.2747], ["Se", "1a", 0.6224, 0.6359, 0.7317]], "relaxed_in": "r²SCAN+rVV10", "starting_structure": "a calculated one from the Open Quantum Materials Database", "slab": {"atoms": 56, "thickness_A": 22.4, "surface_cell": {"a": 5.82, "b": 11.65, "gamma": 91.3}}}, "values": {"mean_surface_energy_J_per_m2": 0.87, "ionisation_energy_eV": [5.88, 6.08], "electron_affinity_eV": [4.33, 4.53], "ionisation_energy_hse06_eV": [6.13, 6.29], "electron_affinity_hse06_eV": [4.13, 4.3], "work_function_eV": [5.11, 5.31], "mean_tensile_surface_stress_averaged_over_directions_N_per_m": 0.6, "outer_atoms_move_out_from_slab_middle_A": [{"Te": 0.43}, {"Te": 0.17}]}, "ground_state": {"method": "r²SCAN+rVV10", "program": "dft", "energy_above_hull_meV_per_atom": 19, "magnetic_order": "none"}, "notes_on_the_results": {"notes": ["Relaxing moves Ga atoms by up to 1.5 Å, so the values are of a face that has rearranged, and may no longer end as it was cut.", "The slab has no gap, because its faces have states of their own or charge passes between them. Moments or a larger reconstruction could open a gap and lower the energy.", "HSE06 was run on a mesh that is coarse for a slab with no gap, so its band edges are less sure.", "The values leave out spin–orbit coupling, which takes the crystal's gap from 1.55 to 1.44 eV, and can move both band edges.", "Another cut of this face gives 0.77 J/m², as the mean of its two sides.", "Another cut of this face, which the learned potential puts about as low or lower, wasn't calculated to the end or failed a check."]}, "run_times": {"this_property": ["The learned potential PET-OMat, first guess at the structure, which DFT may not use (7 atoms): 8 s on 4 vCPUs (AMD EPYC).", "The learned potential PET-OMat, screening and relaxations of candidate slabs, 6 runs (at most 128 atoms): from 52 s (1 face) to 3.5 min (12 faces) on 16 vCPUs (AMD EPYC), summing to 8.4 min.", "r²SCAN+rVV10 single point, 41 runs: from 20 s (14 atoms, 40 k-points) to 42 min (56 atoms, 50 k-points, cell with vacuum) on 16 vCPUs, summing to 4.6 h.", "r²SCAN+rVV10 single point, 5 runs (7 atoms): from 16 s (54 k-points) to 32 s (60 k-points) on 4 vCPUs, summing to 2.1 min.", "r²SCAN+rVV10 relaxation in a fixed cell, 5 runs (cell with vacuum): from 10 min (42 atoms, 6 k-points, 8 steps) to 3.8 h (56 atoms, 28 k-points, 17 steps) on 16 vCPUs, summing to 5.9 h.", "r²SCAN+rVV10 single point with band energies (56 atoms, 8 k-points, bands at 22 k-points, cell with vacuum): 16 min on 16 vCPUs (Intel Xeon).", "r²SCAN+rVV10 single point with band energies, 2 runs (7 atoms, bands at 1 k-point): 27 s (45 k-points) and 32 s (4×4×4 k-mesh) on 4 vCPUs (Intel Xeon).", "HSE06 single point with band energies (7 atoms, 4×4×4 k-mesh, bands at 1 k-point): 2.2 min on 16 vCPUs (Intel Xeon).", "HSE06 single point (42 atoms, 6 k-points, cell with vacuum): 80 min on 16 vCPUs (Intel Xeon).", "HSE06 single point (42 atoms, 8 k-points, cell with vacuum): 85 min on 32 vCPUs (AMD EPYC).", "Together these used 242 vCPU-hours.", "These runs were for 12 cuts of its faces together."]}}